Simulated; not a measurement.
{"formula": "LiYF4", "space_group": "I4_1/a", "property": "each d shell's own U and V, and the gap and moments with them", "method": {"name": "linear response for U and V in r²SCAN, starting from the crystal as relaxed in r²SCAN", "program": "dft", "settings": {"element": "Y"}, "run_in": "r²SCAN+U+V", "as_run": ["The DFT code calculated U and V by linear response in r²SCAN, without spin and with no atom moved, and repeated that until they were self-consistent."], "by_quantity": ["band gap: r²SCAN with its own U and V"], "in_general": "U, the repulsion within a d shell, and V, that with the ligands' p shells, come from their occupations' response to shifted levels, self-consistently in r²SCAN, on the ground state's structure and magnetic order. A U belongs to its functional and orbitals, here the 2+ ions'. Gaps missed measured ones by 0.4 eV on average in chlorides, bromides and chalcogenides, and 1 in oxides. MnF₂'s is over 3 eV too narrow. The DFT code calculates the states, their responses and each U and V. Our own scripts take means, gaps and orbitals' shares from its outputs, and the middle of any V that it gives only as a range.", "caveats": ["U and V are calculated, but the orbitals on which they act were chosen here partly for giving gaps nearer to some measured ones, perhaps including this crystal's."]}, "notes": ["The DFT code calculated U and V by linear response in r²SCAN, without spin and with no atom moved, and repeated that until they were self-consistent."], "caution": "Some of these results are doubtful; see the notes after them.", "values": {"mean_U_by_linear_response_in_r²SCAN_in_eV": 2.56, "mean_V_to_the_ligands_by_linear_response_in_r²SCAN_in_eV": 0.94, "band_gap_by_r²SCAN+U+V_in_eV": 8.94, "band_gap_by_r²SCAN+U_with_its_own_U_and_no_V_in_eV": 8.87, "largest_moment_of_an_atom_by_r²SCAN+U+V_in_μB": 0}, "structure": {"origin_choice": 2, "cell": {"a": 5.158, "c": 10.728}, "sites": [["Li", "4a", 0, 0.25, 0.125], ["Y", "4b", 0, 0.25, 0.625], ["F", "16f", 0.1636, 0.0306, 0.7941]], "relaxed_in": "r²SCAN", "starting_structure": "a measured one from the Crystallography Open Database"}, "notes_on_the_results": {"notes": ["U: Y 2.56 eV. V: Y–F 0.99 eV at 2.25 Å and 0.90 eV at 2.30 Å.", "Raising the d levels of one Y atom drives electrons out of its shell at 0.122 per eV with the potential held, and at 0.0930 once the other electrons have responded. U is roughly the difference of those two rates' reciprocals.", "Occupations of the natural d orbitals, out of 1: Y, 1.04 electrons, 0.12 × 3, 0.09, 0.06 of each spin.", "Band gap: U and V give 8.94 eV, the same U alone gives 8.87 eV, and plain r²SCAN gives 8.92 eV.", "A fluoride's gap can be far too narrow here: MnF₂'s is 4.6 eV, where experiments give 8 to 10 (as quoted by Acharya et al., arXiv:2204.11081).", "Within 0.3 eV of the k-mesh's band edges, the valence band is 99% F p, and the conduction band almost wholly of other orbitals than Y d and F p. Here d is counted on the 2+ ions' orbitals, and the other orbitals are all the rest, such as s bands and the other cations' empty shells."], "on_the_method": {"caveats": ["A fluoride's gap can be far too narrow here: MnF₂'s is 4.6 eV, where experiments give 8 to 10 (as quoted by Acharya et al., arXiv:2204.11081)."]}}, "run_times": {"this_calculation": ["r²SCAN+U+V self-consistent Hubbard parameters by DFPT with ground states and bands (12 atoms, 3×3×3 k-mesh, 9-point q-mesh): 5.4 min on 4 vCPUs (AMD EPYC)."]}}